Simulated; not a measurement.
{"material": "amorphous Ge₃₆As₂₈Te₂₆S₁₀", "nominal_atomic_percent": {"As": 28.0, "Ge": 36.0, "S": 10.0, "Te": 26.0}, "how_its_cells_were_made": "A learned potential (a NEP) cooled 6 melts of about 100 atoms (starting temperature 1200 K) at 0.7 K/ps, under 0.3 GPa, and another, PET-MAD, annealed them. VASP, in r²SCAN+rVV10 without spin, then relaxed each glass's atoms and volume at 0 K. The melts were cooled under a load, which was chosen to bring six trial glasses near their measured densities. So fast a quench leaves more disorder than a real glass has, and the composition may really crystallise or unmix.", "cells": 6, "density": {"method": "The volume that VASP's r²SCAN+rVV10 gave after the learned potential's quench.", "known_error": "It was about 4% under the measured density in 32 chalcogenide glasses and films.", "g_per_cm3": 4.99}, "thermal_conductivity": {"method": "Calculated by the harmonic theory of Allen and Feldman, in r²SCAN+rVV10 without spin, by our plane-wave PAW DFT code. That relaxed each cell's atoms again at its volume, to 0.003 eV/Å, and found its force constants by perturbation theory, at 300 eV and Γ. They were interpolated to 4×4×4 wavevectors, with the long-ranged forces of the Born charges. Those forces are left out in cells 3, 4, 5 and 6, and the levels there are smeared by 0.05 eV. A mode's diffusivity sums its couplings to the others by the heat flux, and we gave that sum's delta function a Gaussian's standard deviation of 0.41 to 0.45 meV, which is four spacings of the lower half of the modes. The modes have Bose–Einstein statistics, and the structure is frozen at every temperature. Anharmonicity, the long free paths of sound waves, any electrons' heat and a film's interfaces are left out.", "known_error": "It usually reads low, and it failed its check on changes. For about 35 chalcogenide glasses and films at room temperature, it gave a median of about 0.75 of the measured value, and 0.6 to 1.15 for eight in ten. Most bulk selenides read about 0.7, as did Ge₂Sb₂Te₅, the best-measured film, while one laboratory's films and two Te-rich glasses mostly read high. It followed the changes among bulk Ge–Ga–Se glasses, but among like tellurides it did worse than assuming none. Other temperatures are unchecked, and many such glasses soften or crystallise below 600 K.", "numerical_tests": "In tests on about ten chalcogenide cells, another k-point moved the value at 300 K by up to 4%, and the recommended 500 eV by about 1% at most. Leaving out the Born charges' forces lowered it by 2 to 6%. VASP's force constants, with our own sum, gave 7% more in one cell. Twice the atoms moved GeSe₂'s by −1 ± 3%.", "at_300_k_w_per_m_k": 0.173, "its_standard_error_over_the_cells": 0.002, "by_cell_at_300_k_w_per_m_k": {"1": 0.174, "2": 0.164, "3": 0.181, "4": 0.176, "5": 0.176, "6": 0.17}, "thermal_diffusivity_at_300_k_mm2_per_s": 0.123, "by_temperature_w_per_m_k": {"100 K": 0.157, "150 K": 0.166, "200 K": 0.17, "250 K": 0.172, "300 K": 0.173, "400 K": 0.175, "500 K": 0.175, "600 K": 0.175}, "notes_on_the_results": {"cautions": ["Cell 5: Its response to a field was very uneven, or off by over 10% by the program's estimate, so it was run again without the field."]}}, "minimum_thermal_conductivity": {"method": "Cahill and Pohl's formula, for comparison, with the speeds of sound from Voigt's averages of VASP's r²SCAN+rVV10 elastic constants. For those a learned potential proposed how the ions follow a strain.", "known_error": "It reads high. For about 35 chalcogenides, the value at 300 K was a median 1.3 times the measured one, and 1.1 to 2.1 for eight in ten. Such cells' Young's moduli average about 14% under the measured ones, so the speeds are probably a little low.", "longitudinal_and_transverse_speeds_km_per_s": [2.84, 1.61], "at_300_k_w_per_m_k": 0.36, "at_high_temperature_w_per_m_k": 0.37}, "thermodynamics": {"method": "Our harmonic sums over the same r²SCAN+rVV10 modes of our DFT code, at constant volume.", "known_error": "They weren't checked against measurements. They leave out anharmonicity, expansion, the glass transition and the configurational entropy.", "heat_capacity_j_per_g_k": {"100 K": 0.207, "150 K": 0.247, "200 K": 0.267, "250 K": 0.277, "300 K": 0.283, "400 K": 0.29, "500 K": 0.293, "600 K": 0.295}, "vibrational_entropy_at_300_k_j_per_k_and_mole_of_atoms": 40.0, "zero_point_energy_mev_per_atom": 27.0}, "vibrations": {"method": "Our sums over the same harmonic r²SCAN+rVV10 modes and Allen–Feldman diffusivities of our DFT code, with the cells pooled. A participation ratio is 1 where all atoms share a mode's energy equally.", "known_error": "They weren't checked against measurements. In four cells of various glasses, VASP's wavenumbers agreed within about 5 cm⁻¹ (root mean square). So small a cell describes the lowest band poorly, and overstates a localised mode's participation ratio.", "columns": ["per cent of the modes", "their mean diffusivity in mm²/s", "per cent of the conductivity at 300 K", "their mean participation ratio at Γ", "per cent of the infrared intensity at Γ, by the Born charges of cells 1 and 2"], "by_wavenumber_per_cm": {"0 to 50": [13.2, 0.34, 38.5, 0.35, 3.3], "50 to 100": [26.7, 0.185, 42.1, 0.45, 8.6], "100 to 150": [16.1, 0.081, 11.0, 0.3, 16.7], "150 to 200": [14.3, 0.037, 4.3, 0.19, 14.9], "200 to 250": [17.6, 0.024, 3.3, 0.14, 14.3], "250 to 300": [6.9, 0.013, 0.7, 0.08, 10.3], "300 to 350": [2.9, 0.005, 0.1, 0.03, 15.0], "350 to 400": [2.2, 0.004, 0.1, 0.03, 17.0], "400 to 450": [0.1, 0.003, 0.0, 0.04, 0.0]}}, "run_times": ["r²SCAN+rVV10 relaxation, perturbation theory with a field and Allen–Feldman sums in our DFT code, 3 runs (100 atoms): 890 to 929 s each on 16 vCPUs (AMD EPYC).", "r²SCAN+rVV10 relaxation, perturbation theory and Allen–Feldman sums in our DFT code, 4 runs (100 atoms): 651 to 916 s each on 16 vCPUs (AMD EPYC)."]}